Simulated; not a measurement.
{"formula": "Fr2TlInCl6", "space_group": "Fm-3m", "property": "electric field gradients and quadrupole couplings", "method": {"name": "r²SCAN+rVV10", "program": "dft", "known_error": "In our tests on 74 crystals, 83 quadrupole couplings of various elements lay typically 10% from the measured ones, and within 25% four times in five, though small ones can be far off."}, "notes": ["The gradients are for atoms at rest. Vzz is the tensor's principal value of largest size. A coupling is the size of eQVzz/h, for the isotope's tabulated quadrupole moment Q (Stone, IAEA, INDC(NDS)-0833, 2021).", "Spin–orbit coupling is left out, which can move the gradients at and beside Tl and In. In our tests it moved some heavy elements' by next to nothing, and Bi's in Bi₂Se₃ by over half.", "The remaining notes are on the crystal's structure and ground state.", "Nearly all the compounds of Fr from which the hull is built are copies of like elements' compounds, so a missing competing phase is likelier than usual.", "Without spin–orbit coupling, the gap in r²SCAN+rVV10 of a halide of Tl or Pb is typically about 10% too narrow."], "structure": {"cell": {"a": 11.016}, "sites": [["Fr", "8c", 0.25, 0.25, 0.25], ["Tl", "4a", 0, 0, 0], ["In", "4b", 0.5, 0.5, 0.5], ["Cl", "24e", 0.2714, 0, 0]], "relaxed_in": "r²SCAN+rVV10", "starting_structure": "a guess, made by putting other elements into another crystal's structure, with its cell estimated from like compounds, by learned potentials and a fit to DFT's volumes"}, "values": {"sites": {"Fr": {"Vzz_1e21_V_per_m2": 0.0}, "Tl": {"Vzz_1e21_V_per_m2": 0.0}, "In": {"Vzz_1e21_V_per_m2": 0.0}, "Cl": {"Vzz_1e21_V_per_m2": 11.7, "asymmetry": 0.0, "Vzz_axis": "along ⟨100⟩ (towards a neighbouring In)", "isotope": "35Cl", "quadrupole_coupling_size_MHz": 23.0, "highest_NQR_line_MHz": 11.5}}}, "ground_state": {"method": "r²SCAN+rVV10", "program": "dft", "energy_above_hull_meV_per_atom": 1, "magnetic_order": "none"}, "notes_on_the_results": {"notes": ["Among the atoms of Cl, Vzz lies along 3 different directions.", "By Löwdin's projections, Cl's p orbital along the axis of Vzz holds 1.68 electrons, and the two across it 1.93 each on average. These counts move charge from anions to cations, so they compare only between sites with like neighbours, and to about 0.03 electron. In our tests such counts followed large changes of a gradient, but not always those of about 10%."]}, "run_times": {"this_property": ["r²SCAN+rVV10 single point with electric field gradients (10 atoms, 5×5×5 k-mesh): 18 s on 4 vCPUs (Intel Xeon).", "r²SCAN+rVV10 single point (10 atoms, 5×5×5 k-mesh): 21 s on 4 vCPUs (Intel Xeon).", "Together these used 2.6 vCPU-minutes."]}}